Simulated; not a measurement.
{"formula": "LaSn2", "space_group": "Cmmm", "property": "relaxed structure and formation energy", "method": {"name": "r²SCAN", "program": "dft", "known_error": "On alloys and other crystals with few anions or none in our tests, it missed measured formation enthalpies by 0.05 eV per atom and volumes by 1.5% on average."}, "notes": ["A learned potential took the relaxation's first steps, and DFT finished it. No distortion of lower symmetry was looked for, except any that an order of spins or orbitals brings, so the crystal may be unstable against one.", "The values with spin–orbit coupling rest on a further run, with no atom moved. All the others leave it out.", "The hull is built from a list of measured and predicted phases of these elements, in the same method. Most of those were relaxed by a learned potential and then loosely by DFT, which in a few left the potential's cell as it was.", "The states at the Fermi level are averaged over about 0.1 eV.", "A label such as Sn1 counts that element's sites, in the structure's order.", "The formation energy is relative to double hcp La and grey Sn.", "r²SCAN puts grey tin, the reference for Sn, about 0.1 eV per atom too far below white tin, the metal (against the real difference in Mehl et al., arXiv:2010.07168). So a metal's formation energy can be about 0.1 eV too high for each Sn atom, as our fit to measured intermetallics also finds, with a wide scatter. That changes its energy above the hull only where elemental Sn is a competing phase."], "structure": {"cell": {"a": 4.518, "b": 16.926, "c": 4.662}, "sites": [["La", "4i", 0, 0.3576, 0], ["Sn", "2a", 0, 0, 0], ["Sn", "2c", 0.5, 0, 0.5], ["Sn", "4j", 0, 0.1921, 0.5]], "relaxed_in": "r²SCAN", "before_relaxation": {"source": "a calculated one from the Materials Project", "space_group": "Cmmm", "cell": {"a": 4.523, "b": 16.772, "c": 4.683}, "sites": [["La", "4i", 0, 0.3568, 0], ["Sn", "2a", 0, 0, 0], ["Sn", "2c", 0.5, 0, 0.5], ["Sn", "4j", 0, 0.191, 0.5]]}}, "values": {"formation_energy_eV_per_atom": -0.712, "energy_above_hull_meV_per_atom": 15, "cohesive_energy_eV_per_atom": 4.2, "band_gap_eV": 0.0, "states_at_fermi_level_per_eV_per_atom": 0.44, "unenhanced_sommerfeld_coefficient_mJ_per_K2_per_mol_of_atoms": 1.05, "density_g_per_cm3": 7.01, "volume_Å3_per_atom": 29.71, "magnetic_order": "none", "formation_energy_with_spin_orbit_eV_per_atom": -0.715, "band_gap_with_spin_orbit_eV": 0.0, "states_at_fermi_level_with_spin_orbit_per_eV_per_atom": 0.45, "dimensions_of_bonding": 3, "is_polar": false, "nearest_neighbours_Å": {"Sn–Sn": 2.99, "La–Sn": 3.3}, "neighbours": {"La": "10 Sn (2 at 3.30, 6 at 3.35 and 2 at 3.64 Å)", "Sn1": "4 Sn at 3.25 Å and 4 La at 3.30 Å", "Sn2": "4 Sn at 3.25 Å and 4 La at 3.35 Å", "Sn3": "2 Sn at 2.99 Å (98° apart) and 6 La (4 at 3.35 and 2 at 3.64 Å)"}, "lowest_mixture_of_other_formulas": [{"formula": "La3Sn5", "space_group": "Fdd2", "share_of_atoms": 0.533, "formation_energy_eV_per_atom": -0.801, "structure_is_by_analogy": true}, {"formula": "La2Sn5", "space_group": "Cmmm", "share_of_atoms": 0.467, "formation_energy_eV_per_atom": -0.641, "structure_is_from": "the Materials Project"}], "energy_above_that_mixture_meV_per_atom": 15}, "notes_on_the_results": {"notes": ["Another structure of this formula, one built by analogy with a form of GdSn₂, in space group Cmcm, lies 16 meV per atom above the crystal.", "No lower state came from starting with parallel or opposed spins."]}, "run_times": {"relaxation_and_ground_state": ["r²SCAN single point, 10 runs (6 atoms): from 6 s (216 k-points, light settings) to 25 s (216 k-points, spin-polarised, light settings) on 4 vCPUs (AMD EPYC), summing to 2.3 min.", "r²SCAN single point, 4 runs (12 atoms, spin-polarised, light settings): from 19 s (120 k-points) to 53 s (144 k-points) on 16 vCPUs, summing to 2.2 min.", "r²SCAN relaxation (6 atoms, 216 k-points, 7 steps): 41 s on 4 vCPUs (AMD EPYC).", "r²SCAN single point with band energies (6 atoms, 280 k-points, bands at 220 k-points): 8 s on 16 vCPUs (AMD EPYC).", "r²SCAN single point with density of states (6 atoms, 100 k-points, 800-point k-mesh for the density of states): 10 s on 4 vCPUs (AMD EPYC).", "r²SCAN+SOC single point with density of states (6 atoms, 100 k-points, 800-point k-mesh for the density of states): 72 s on 16 vCPUs (Intel Xeon).", "Together these used 70 vCPU-minutes."]}}